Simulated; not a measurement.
{"formula": "NdMnSbO", "space_group": "P4/nmm", "property": "phonon spectrum", "method": {"name": "harmonic phonons by finite displacements in r²SCAN", "program": "Our DFT code for the forces and phonopy 4.13 for the interpolation, with our own scripts for the force constants and sums", "known_error": "In our tests of r²SCAN on magnetic insulators, mostly with a U, the highest optical frequency at Γ, without any longitudinal shift, was typically 1% from the measured one and at worst 35% (17 crystals), and the entropy, which lacks the spins' part, up to 22% too low (4)."}, "notes": ["The force constants are from frozen waves at 6 distinct wavevectors, on a superlattice that is at least 8 Å across.", "The LO–TO splitting is from Born charges and ε∞ found by perturbation theory in our DFT code with PBEsol+U, on the crystal as relaxed in PBEsol+U, with a U of 3.9 eV on Mn, so the longitudinal modes and the highest frequency are less sure than the rest.", "The optical frequencies at Γ are without the shift of the longitudinal modes.", "On a superlattice under 10 Å across the displacements may be off by 5% or more, since it has few of the long waves on which they rest.", "The sums over the modes are given whether or not the crystal survives to each temperature, and leave out anharmonicity, thermal expansion and the spins' part.", "The sums also lack the part of the 4f electrons that are held in the core.", "An instability between the calculated wavevectors could be missed, as could a weak one to a uniform strain.", "The Debye temperature is that of a Debye spectrum with the same mean frequency, and can lie far from the usual one, which rests on the sound waves.", "The dispersion's lines are in the reciprocal axes of the conventional cell, and run from Γ up to the wave that doubles the primitive cell. A point with * is interpolated, which is least sure for the lowest branches, and can make a real mode imaginary. At ζ = 0 the longitudinal modes have their shift for that direction. On a superlattice under 10 Å across, a low mode with * can be off by half or more, as one was in our test of HfVGe.", "Our tests of these vibrations against measurement had no crystal with a partly filled 4f shell in the core.", "The values leave out spin–orbit coupling.", "The remaining notes are on the crystal's structure and ground state.", "Nd is calculated as trivalent, with its 4f electrons held in the core, so their moment and levels are left out. Its PAW file is pslibrary's, regenerated with an added f projector that was set by agreement with VASP.", "The ground state's values with spin–orbit coupling are our DFT code's without it, plus the changes that VASP finds in r²SCAN, since our DFT code can't add it with our PAW files that hold 4f electrons in the core.", "r²SCAN can choose the wrong magnetic order, or give one to a crystal that really has none."], "caution": "The crystal's structure or ground state is in some doubt; see the notes after the results.", "structure": {"origin_choice": 2, "cell": {"a": 4.184, "c": 9.563}, "sites": [["Nd", "2c", 0.25, 0.25, 0.3837], ["Mn", "2a", 0.75, 0.25, 0], ["Sb", "2c", 0.25, 0.25, 0.8185], ["O", "2b", 0.75, 0.25, 0.5]], "relaxed_in": "r²SCAN", "starting_structure": "a calculated one from the Materials Project"}, "values": {"has_imaginary_modes": false, "highest_frequency_cm-1": 512, "optical_frequencies_at_gamma_cm-1": [57, 57, 78, 84, 84, 124, 124, 141, 167, 171, 185, 185, 201, 201, 230, 323, 323, 338, 411, 439, 439], "highest_longitudinal_frequency_at_gamma_cm-1": 495, "frequencies_at_zone_boundary_cm-1": {"Z": [33, 33, 40, 40, 59, 61, 89, 89, 122, 122, 148, 167, 170, 185, 185, 201, 201, 235, 323, 323, 338, 439, 439, 503], "M": [63, 63, 97, 97, 103, 103, 117, 117, 125, 125, 149, 149, 192, 192, 195, 195, 221, 221, 301, 301, 313, 313, 512, 512], "X": [65, 65, 70, 70, 86, 86, 103, 103, 123, 123, 174, 174, 181, 181, 190, 190, 213, 213, 338, 338, 386, 386, 452, 452], "A": [66, 66, 97, 97, 104, 104, 116, 116, 124, 124, 149, 149, 190, 190, 196, 196, 221, 221, 302, 302, 313, 313, 510, 510], "R": [67, 67, 70, 70, 79, 79, 103, 103, 125, 125, 174, 174, 182, 182, 190, 190, 213, 213, 335, 335, 385, 385, 454, 454]}, "dispersion_cm-1": {"(ζ, 0, 0)": {"ζ = 0": [0, 0, 0, 57, 65, 78, 84, 84, 124, 124, 141, 167, 171, 185, 192, 201, 201, 230, 323, 338, 386, 411, 439, 439], "ζ = 1/8*": [22, 26, 42, 63, 70, 71, 83, 92, 123, 135, 141, 165, 167, 185, 195, 200, 200, 228, 328, 336, 397, 398, 435, 443], "ζ = 1/4*": [44, 46, 64, 65, 76, 81, 86, 103, 119, 140, 155, 163, 165, 185, 197, 197, 202, 223, 334, 342, 370, 422, 424, 449], "ζ = 3/8*": [60, 60, 68, 68, 77, 91, 95, 112, 114, 132, 169, 170, 171, 187, 190, 194, 208, 218, 335, 349, 362, 407, 441, 453], "ζ = 1/2": [65, 65, 70, 70, 86, 86, 103, 103, 123, 123, 174, 174, 181, 181, 190, 190, 213, 213, 338, 338, 386, 386, 452, 452]}, "(ζ, ζ, 0)": {"ζ = 0": [0, 0, 0, 57, 65, 78, 84, 84, 124, 124, 141, 167, 171, 185, 192, 201, 201, 230, 323, 338, 386, 411, 439, 439], "ζ = 1/8*": [29, 35, 55, 61, 65, 83, 89, 92, 131, 135, 142, 162, 165, 188, 196, 197, 202, 226, 313, 347, 386, 412, 424, 452], "ζ = 1/4*": [50, 57, 62, 76, 80, 97, 100, 113, 136, 137, 154, 161, 170, 182, 192, 203, 207, 220, 302, 345, 346, 385, 461, 478], "ζ = 3/8*": [58, 62, 83, 92, 95, 97, 114, 118, 128, 130, 150, 162, 186, 187, 193, 197, 217, 219, 298, 314, 329, 337, 498, 502], "ζ = 1/2": [63, 63, 97, 97, 103, 103, 117, 117, 125, 125, 149, 149, 192, 192, 195, 195, 221, 221, 301, 301, 313, 313, 512, 512]}, "(0, 0, ζ)": {"ζ = 0": [0, 0, 0, 57, 57, 84, 84, 91, 124, 124, 141, 167, 171, 185, 185, 201, 201, 236, 323, 323, 338, 439, 439, 495], "ζ = 1/8*": [10, 10, 16, 56, 56, 85, 85, 89, 124, 124, 142, 167, 171, 185, 185, 201, 201, 236, 323, 323, 338, 439, 439, 496], "ζ = 1/4*": [19, 19, 32, 51, 51, 82, 87, 87, 123, 123, 144, 167, 170, 185, 185, 201, 201, 236, 323, 323, 338, 439, 439, 499], "ζ = 3/8*": [27, 27, 45, 45, 46, 72, 89, 89, 123, 123, 147, 167, 170, 185, 185, 201, 201, 235, 323, 323, 338, 439, 439, 502], "ζ = 1/2": [33, 33, 40, 40, 59, 61, 89, 89, 122, 122, 148, 167, 170, 185, 185, 201, 201, 235, 323, 323, 338, 439, 439, 503]}}, "density_of_states": {"bin_width_cm-1": 40, "percent_of_modes": [1, 16, 16, 11, 21, 9, 0, 4, 8, 3, 3, 5, 3]}, "mean_frequency_cm-1": 196, "mean_frequency_by_element_cm-1": {"Nd": 126, "Mn": 165, "Sb": 115, "O": 379}, "debye_temperature_of_the_mean_frequency_K": 377, "widest_gap_cm-1": 62, "branch_groups": [{"branches": 18, "range_cm-1": [0, 236], "kinetic_energy_percent": {"Mn": 33, "Sb": 33, "Nd": 33}}, {"branches": 6, "range_cm-1": [298, 512], "kinetic_energy_percent": {"O": 97}}], "zero_point_energy_meV_per_atom": 36.5, "vibrational_free_energy_meV_per_atom": {"50 K": 36, "100 K": 32, "200 K": 13, "298 K": -16, "600 K": -147, "1000 K": -379}, "vibrational_entropy_J_per_K_mol_atoms": {"50 K": 4.0, "100 K": 11.6, "200 K": 24.0, "298 K": 32.6, "600 K": 49.2, "1000 K": 61.7}, "isochoric_heat_capacity_J_per_K_mol_atoms": {"50 K": 7.4, "100 K": 14.5, "200 K": 20.6, "298 K": 22.7, "600 K": 24.3, "1000 K": 24.7}, "isochoric_specific_heat_at_298_K_J_per_g_K": 0.269, "mean_on_site_force_constant_N_per_m": {"Nd": 165, "Mn": 98, "Sb": 116, "O": 142}, "rms_displacement_along_one_axis_at_298_K_Å": {"Nd": 0.082, "Mn": 0.101, "Sb": 0.095, "O": 0.085}, "rms_displacement_along_one_axis_at_0_K_Å": {"Nd": 0.034, "Mn": 0.048, "Sb": 0.039, "O": 0.056}, "rms_displacement_by_axis_at_298_K_Å": {"Nd": {"c": 0.092, "perpendicular to c": 0.076}, "Mn": {"c": 0.109, "perpendicular to c": 0.096}, "Sb": {"c": 0.089, "perpendicular to c": 0.098}, "O": {"c": 0.1, "perpendicular to c": 0.077}}}, "ground_state": {"method": "r²SCAN", "program": "our DFT code", "energy_above_hull_meV_per_atom": 0, "magnetic_order_without_4f_moments": "antiferromagnetic"}, "notes_on_the_results": {"notes": ["The zone's boundary is listed only where a wave doubles the cell. The softest mode there has 82% of its kinetic energy on Nd, and moves the atoms mostly perpendicular to c.", "The forces are those of its calculated antiferromagnetic order at 0 K.", "The remaining notes are on the crystal's structure and ground state.", "Without a U, the gap in r²SCAN of a compound with moments on an open d shell can be several times too narrow."]}, "run_times": {"this_property": ["Our DFT code, r²SCAN single point (8 atoms, 512 k-points, spin-polarised): 47 s on 4 vCPUs (AMD EPYC).", "Our DFT code, r²SCAN single point, 23 runs (spin-polarised): from 38 s (8 atoms, 512 k-points) to 1.7 min (16 atoms, 256 k-points) on 16 vCPUs, summing to 27 min.", "Our DFT code, PBEsol+U single point, 2 runs (8 atoms, spin-polarised): 15 s (64 k-points) and 29 s (256 k-points) on 4 vCPUs (AMD EPYC).", "Our DFT code, PBEsol+U relaxation (8 atoms, 100 k-points, spin-polarised, 7 steps): 69 s on 4 vCPUs (AMD EPYC).", "Our DFT code, PBEsol+U single point with band energies, 2 runs (8 atoms, 256 k-points, spin-polarised): 29 s (bands at 13 k-points) and 56 s (bands at 91 k-points) on 4 vCPUs (AMD EPYC).", "Our DFT code, PBEsol+U DFPT permittivity and Born charges with their ground state (8 atoms, 128 k-points, 128-point k-mesh for the field's response in a reduced basis, 1,344-point k-mesh for the sum of the electric susceptibility, spin-polarised): 2.6 min on 16 vCPUs (AMD EPYC).", "phonopy, phonon spectrum and thermal properties from given force constants (8 atoms): 2 s on 4 vCPUs (AMD EPYC).", "phonopy, phonon density of states from given force constants (8 atoms): 2 s on 4 vCPUs (AMD EPYC).", "phonopy, phonon dispersion from given force constants (8 atoms): 2 s on 4 vCPUs (AMD EPYC).", "Together these used 8.2 vCPU-hours."]}}